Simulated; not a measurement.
{"formula": "Co3Al2Si3O12", "space_group": "Ia-3d", "property": "the elastic constants, and the bulk, shear and Young's moduli, in a hybrid", "method": {"name": "small strains in a hybrid, starting from the crystal as relaxed in PBE0", "program": "dft", "run_in": "PBE0", "as_run": ["The DFT code strained the relaxed crystal in PBE0. Its stresses aren't corrected for its coarse k-mesh, since we make no such correction for a magnetic insulator."], "in_general": "The crystal is strained slightly along each independent direction, in the hybrid that relaxed it and its own magnetic order. Each cell's atoms are relaxed on a coarse k-mesh, and r²SCAN's change of stress on a fine one corrects for that, except in a magnetic or correlated insulator, or where a strain nearly closes r²SCAN's gap. The moduli are Hill's means at 0 K. The DFT code relaxes the crystal and each strained cell's atoms, and gives the stresses. Our own scripts combine them and fit the constants."}, "notes": ["The DFT code strained the relaxed crystal in PBE0. Its stresses aren't corrected for its coarse k-mesh, since we make no such correction for a magnetic insulator."], "structure": {"cell": {"a": 11.448}, "sites": [["Co", "24c", 0.125, 0, 0.25], ["Al", "16a", 0, 0, 0], ["Si", "24d", 0.375, 0, 0.25], ["O", "96h", 0.0337, 0.0512, 0.653]], "relaxed_in": "PBE0", "starting_structure": "a measured one from the Crystallography Open Database"}, "values": {"bulk_modulus_in_GPa": 182, "shear_modulus_in_GPa": 91, "Young's_modulus_in_GPa": 233}, "notes_on_the_results": {"notes": ["Elastic constants in GPa (atoms relaxed under strains of about 1%): C₁₁ = 308, C₁₂ = 119, C₄₄ = 88.1.", "A polycrystal, by Hill's mean: bulk modulus 182 GPa, shear modulus 90.5 GPa, Young's modulus 233 GPa, Poisson's ratio 0.29."]}, "run_times": {"this_calculation": ["PBE0 relaxation in a fixed cell for the elastic constants, 3 runs (80 atoms, 2 k-points, spin-polarised): from 58 s (1 step) to 3.0 min (7 steps) on 16 vCPUs (Intel Xeon), summing to 6.2 min."]}}